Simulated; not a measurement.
{"formula": "MoFePt6", "space_group": "P4/mmm", "property": "magnetocrystalline anisotropy and orbital moments", "method": {"name": "r²SCAN with spin–orbit coupling, in the projected form, by second variation, summed by tetrahedra", "program": "dft", "known_error": "On 20 ferromagnetic metals in our tests, given their measured structures and orders, it had the measured easy direction for 16 and the anisotropy constant within a factor of two for 10, but another order can reverse its sign. r²SCAN has no unique form for spins that can tilt. On 60 random magnets with small cells, in the DFT code but with smearing, older PAW data and coarser k-meshes, the spin–orbit part in its multicollinear form, which we trust less, differed from the projected form's by a median of 21%, and had the other sign for 6. In the projected form, second variation came within 10% of self-consistent runs for 56 of the 58 of those that had both."}, "notes": ["In the calculated order, spins are opposed in half of the Fe–Fe pairs at 3.91 Å and in all at 5.53 Å. The real crystal's pattern can be another.", "With so heavy an element, second variation can be a third off a self-consistent result.", "The anisotropy is for 0 K, and includes the dipolar energy. We haven't tested the orbital moments against measurements.", "An element's sites are numbered as they come in the structure.", "The remaining notes are on the crystal's structure and ground state.", "r²SCAN puts the magnetic metals Cr, Fe and Co too low in energy beside many of their compounds, so one that has been made can seem unstable, most of all where that element is among its competing phases.", "r²SCAN can give a metal moments that are too large, or that the real one lacks, and can choose the wrong order."], "caution": "The crystal's structure or ground state is in some doubt; see the notes after the results.", "structure": {"cell": {"a": 3.914, "c": 7.821}, "sites": [["Mo", "1a", 0, 0, 0], ["Fe", "1b", 0, 0, 0.5], ["Pt", "1c", 0.5, 0.5, 0], ["Pt", "1d", 0.5, 0.5, 0.5], ["Pt", "4i", 0, 0.5, 0.2488]], "relaxed_in": "r²SCAN", "starting_structure": "a calculated one from the Alexandria database"}, "values": {"anisotropy_constant_MJ_per_m3": 1.3, "anisotropy_energy_meV_per_magnetic_atom": 0.97, "easy_axis": "b", "hard_axis": "c", "direction_is_clear_of_the_k_point_error": true, "orbital_moments_μB": {"spins along b": {"Mo": 0.015, "Fe": 0.078, "Pt3": 0.023}, "spins along a": {"Mo": 0.008, "Fe": 0.063, "Pt3": 0.017}}}, "ground_state": {"method": "r²SCAN", "program": "dft", "energy_above_hull_meV_per_atom": 47, "magnetic_order": "antiferromagnetic"}, "notes_on_the_results": {"notes": ["Spin–orbit coupling is added to the collinear state by second variation. In r²SCAN the spin moments within atomic spheres are Mo ±0.53; Fe ±3.53; Pt3 ±0.03 and 0.00 μB. The magnetic atoms are taken to be those of Fe.", "The easiest direction is b. Spins along a cost 0.97 meV per magnetic atom more, and along c, the hardest, 1.86. The barrier between the first two is K = 1.30 MJ/m³, to within about 0.23 from the k-points and how they are summed. The order has less symmetry than the crystal, and this is for the domain whose spins are reversed by the shortest step along b and kept by that along a.", "In meV per magnetic atom, the energy along a less that along b is made of +0.69 from spin–orbit coupling in second variation with smearing, +0.34 from removing the smearing and −0.06 from the dipolar fields between the atoms (without a sample's shape). Half the change in each element's spin–orbit energy is Mo +0.15, Fe +0.29, Pt +0.45. That splits what two elements cause together equally between them, and would add up to the first part if second order were exact.", "Orbital moments are means over a site's atoms, projected on orthogonalised (Löwdin) atomic orbitals, in second variation, and positive where parallel to the atom's spin.", "The dipolar part is summed over the spin density of the run without spin–orbit coupling. It leaves out each atom's field on itself, taking an atom to be all the points that lie nearest to it. With touching spheres as the atoms, it would be −0.05 meV per magnetic atom, in place of −0.06.", "In its projected form, r²SCAN sees the spin density only along the direction that is being tested, so a tilt of the spins away from that direction has no exchange field.", "By the DFT code's own check, the state without spin–orbit coupling may be unstable. No lower one was sought, and it could have another anisotropy.", "The finest k-mesh has 6,750 points. The directions' energies are summed on it by tetrahedra, which have no smearing but converge more slowly with the k-mesh. The density, the spin and orbital moments and the elements' shares have a Gaussian smearing of 0.1 eV. The PAW data and the cutoff, of 627 eV, are the defaults of the DFT code.", "The remaining notes are on the crystal's structure and ground state.", "In its magnetic order, a distortion strains the crystal by up to 0.5%, which is averaged out in the structure that is given."]}, "run_times": {"this_property": ["r²SCAN single point (16 atoms, 250 k-points, spin-polarised): 84 s on 8 vCPUs (Intel Xeon).", "NumPy and SciPy, dipolar sum over the spin density: 8 s on 8 vCPUs (Intel Xeon).", "r²SCAN single point with force-theorem magnetic anisotropy, continued from the converged state, 2 runs (16 atoms, 250 k-points, spin-polarised): 12 min (2,000-point k-mesh for the non-self-consistent bands) and 25 min (6,750-point k-mesh for the non-self-consistent bands) on 8 vCPUs (Intel Xeon).", "Together these used 5.1 vCPU-hours."]}}